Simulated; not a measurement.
{"film": "amorphous In–Zn oxide (In:Zn = 1:5)", "defect": "an oxygen vacancy", "series": "Oxygen vacancies in amorphous In–Zn oxide (In:Zn = 1:5), from site to site", "method": "Plane-wave PAW DFT in our DFT code, at the one k-point (¼, ¼, ¼) and at the film's own fixed lattice. r²SCAN found the structures, with the middle of a smooth cutoff at 330 eV in the searches and then at 540 eV. HSE06, DD-PBE0 and HISS are single points at those structures, at 510 eV. DD-PBE0 has 1/ε∞ = 0.253 of exact exchange, by the film's calculated ε∞, and HISS is a double range-separated hybrid. An even number of electrons was relaxed without spin, and then tested for a lower magnetic state in r²SCAN, but in the hybrids only at saddles with a narrow gap. \"HSE06, relaxed\" is no single point, but has each structure converged again in HSE06. At each charge DFT relaxed starting structures about the site, and for a full shell that stayed there a learned potential proposed more. The lowest form at the site was taken, which needn't be the lowest in the cell. Where hops were searched, it then settled, step by step, into any lower minimum that it reaches with its electrons kept, either over less than 0.2 eV or, if that minimum is no hop away, by a way no higher than its lowest hop. Values are for the settled form unless they say otherwise. A vacancy lies at that O site of the perfect film which is left over when all O are matched to those by the least movement, so it can move while trapped electrons stay on some of the same metals. An ionised one often settles at another site, and its main level then includes that move. Annealing, which wasn't done, would let an ionised one find lower sites and the glass close up further about it, and so raise its levels. A formation energy has the Fermi level at the conduction edge, counts O from ½O₂ and H from ½H₂ at rest, and has Kumagai and Oba's correction for a charge's images. A level (q/q′) is the Fermi level at which those charges tie. Levels are counted from the same method's conduction edge in the perfect cell, with its atoms at rest, so a negative one is in the gap and a positive one in the band. That edge is at Γ, from a 2×2×2 mesh. Electrons that spread over more than a quarter of the atoms are the band's, and give no value. Atoms' shares and charges, lengths and harmonic wavenumbers are r²SCAN's. A free energy adds the ideal gas and three modes for each atom that comes or goes, and no other change in the film's vibrations or edges. To see whether the glass itself had relaxed, each full shell's form was undone, with any missing O put back in the best of up to 25 holes. A form one hop away wasn't, and may include such a gain. It's the end of one of the lowest few hops, and others may end lower. In, Ga and Zn count as bonded to O within 2.65, 2.35 and 2.5 Å, and to H within 2.45, 2.2 and 2.25. A bond to O is broken or made if it passes that by 0.15 Å on both sides. Coordinates are in Å from the O, the vacant site, the H or the middle of two H.", "film's_making": "The film is modelled by 6 cubic, periodic and stoichiometric cells of 150 atoms, with no surface and no hydrogen of their own. A learned potential cooled each from a melt, at 30 K/ps from 1,900 to 700 K, at no pressure. Most compositions were cooled more slowly, but those like this one then tend to crystallise. 2 more of this film's cells were dropped for beginning to crystallise. r²SCAN relaxed the cells to zero pressure, though a cube keeps a shear stress of about 1 GPa, and aged them: it put a vacancy (neutral, and +2) or a proton at each O, or a hydride beside each metal atom, relaxed, undid that and relaxed again, and kept any form that was over 0.04 eV lower with no O–O or metal–metal bond. A wider search can still find lower ones. A sputtered or ALD film isn't made so, and its structure may differ.", "known_errors": "At 34 sites r²SCAN's search was repeated with twice the effort and another seed. Of their 60 forms, 49 kept their energy within 0.05 eV. Seven came out lower, by up to 0.4 eV (about 30% of r²SCAN's gap), and four higher, by up to 0.75. Forms in five compositions were relaxed again in cells eight times as large, in r²SCAN at the lower cutoff and with no new search. Some bare vacancies then gave their electrons to the band, and fell by 0.4 to 1.5 eV (30% of r²SCAN's gap or more), so the small cell can hold forms that a film wouldn't. They were all three neutral ones whose filled level lay within 0.3 eV of the conduction edge, three of 13 from there to 0.7, and seven of nine at +1 within 0.6, but none of 13 deeper forms. With electrons kept at the defect, 39 levels moved by 0.05 eV (root mean square; 4% of that gap), and 81 formation energies by 0.06, but 20 others, in which more than five atoms move over 0.5 Å, by 0.18 (15%). At the same structures, 16 r²SCAN levels differed in VASP by 0.04 eV, and 40 formation energies by 0.07 (root mean squares; 3 and 5% of the gap). From each method's conduction edge, 29 levels lay on average 0.57 eV higher in r²SCAN than in the RPA with G₀W₀'s edge, and 0.40 higher in HSE06 (19 and 14% of G₀W₀'s gap). DD-PBE0's and HISS's differed from the RPA's by 2 and 5% of it (root mean squares), though their gaps are 17% wider. Where the ionised vacancy barely stays at its site, how far it settles depends on the search. ", "lab_check": "We found no measured thermodynamic level or formation energy of this defect in an amorphous film, so those and their trends with composition are unchecked. In crystalline ZnO, each method makes the vacancy deep, with no stable +1 charge, as is observed. Its filled level's depth there was 32% (1.0 eV) less than its absorption peak's energy in HSE06, which misses our bar of 0.8 eV, and 9 to 11% less in DD-PBE0 and HISS. With no bar set, 53 neutral vacancies' filled levels in amorphous InGaZnO₄ were compared with the mean optical depths of states in two sorts of transistor, which were put down to vacancies only by comparison with DFT. On average HSE06's were 17 and 31% too shallow, DD-PBE0's 36 and 13% too deep, and HISS's within 15%. HSE06's gap of amorphous InGaZnO₄ is 21% under measured ones, and DD-PBE0's and HISS's are 8 to 9% over.", "cell": {"atoms": "In12 Zn60 O78", "side_Å": 12.24, "film's_density_g/cm³": 5.92}, "site": "cell 2, site 79 (InZn4), an O that was chosen at random, apart from its cell's others", "that_O_in_the_perfect_film": {"its_metals_(and_how_many_O_each_has)": "Zn at 1.97 Å (3 O), Zn at 2.10 Å (4 O), Zn at 2.11 Å (4 O), Zn at 2.12 Å (4 O), In at 2.29 Å (5 O)", "Bader_charge_e": -1.31, "electron's_potential_energy_over_the_mean_at_O_eV": -0.46, "atoms_within_3.5_Å_xyz": "O 0.00 0.00 0.00; Zn -1.46 0.67 -1.13; Zn 0.35 -1.66 -1.23; Zn 1.83 0.76 -0.73; Zn -0.79 -1.47 1.31; In 0.72 1.05 1.90; O 1.63 2.33 0.40; O 0.41 -0.85 2.76; O -0.69 -2.88 0.02; O 1.90 -0.05 -2.39; O -2.39 -0.58 1.88; O -2.79 -0.67 -1.38; O -1.04 2.48 -1.74; Zn -2.68 1.31 1.49; O -1.03 2.14 2.35; O 3.36 0.13 0.33; O -0.58 -1.67 -2.92; O 2.05 -2.57 -1.03"}, "cell's_gap_eV": {"r²SCAN": 0.86, "HSE06": 1.95, "DD-PBE0": 2.67, "HISS": 2.81, "HSE06, relaxed": 1.99}, "calculated_static_permittivity_in_the_correction": 12.1, "charges": [{"charge": "+2", "starting_structures": "23, of which 23 went to another place or bonding", "has_settled_at_another_O_site": {"its_metals_(and_how_many_O_each_has)": "Zn at 1.89 Å (4 O), Zn at 1.92 Å (4 O), Zn at 1.95 Å (4 O), Zn at 2.39 Å (5 O)", "Bader_charge_e": -1.27, "electron's_potential_energy_over_the_mean_at_O_eV": 0.13}, "from_the_chosen_site_Å": 3.09, "film's_change": {"furthest_move": "O by 1.92 Å", "move_over_0.5_Å": "4 O and 1 Zn", "bonds_broken": "1 In–O and 3 Zn–O", "bonds_made": "1 In–O and 5 Zn–O"}, "atoms_within_3.5_Å_xyz": "Zn 1.57 -0.97 -0.49; O 0.23 -1.69 0.88; O 1.30 0.86 -1.12; Zn -1.57 -1.27 0.26; Zn -0.15 2.01 -0.49; Zn 1.33 -0.40 2.13; O -1.69 1.86 0.71; Zn -1.39 0.95 2.42; O 2.82 -0.29 0.90; O 0.47 1.18 2.86; O -1.82 -2.13 -1.52; Zn -0.19 -1.99 -2.52; O 1.35 2.86 0.65; O -0.34 -0.07 -3.35; O -1.98 -0.98 2.56; O 1.79 -2.18 -1.95; In 3.00 1.67 0.03; O -3.36 -0.67 0.13; Zn 1.14 1.21 -3.06", "formation_energy_eV": {"r²SCAN": 1.86, "HSE06": 1.96, "DD-PBE0": 2.61, "HISS": 2.86, "HSE06, relaxed": 2.0}, "of_which_the_images'_correction_in_r²SCAN_eV": 0.36}, {"charge": "+1", "starting_structures": "5, of which 3 gave electrons to the conduction band", "trapped_electrons": {"of_the_highest_filled_level": "Zn with 3 O has 12% (and gains 0.26 e), Zn with 2 O has 12% (and gains 0.19 e), Zn with 3 O has 10% (and gains 0.20 e)", "closest_of_those_metals": "Zn–Zn at 2.69 Å, against 2.95 in the perfect film"}, "film's_change": {"furthest_move": "O by 1.05 Å", "move_over_0.5_Å": "1 O and 1 Zn", "bonds_broken": "1 Zn–O", "bonds_made": "1 Zn–O"}, "trapped_electrons'_Kohn–Sham_level_eV": {"r²SCAN": -0.33, "HSE06": -0.92, "DD-PBE0": -1.59, "HISS": -1.45, "HSE06, relaxed": -0.85}, "formation_energy_eV": {"r²SCAN": 4.11, "HSE06": 4.16, "DD-PBE0": 4.5, "HISS": 4.89, "HSE06, relaxed": 4.17}, "of_which_the_images'_correction_in_r²SCAN_eV": 0.11}, {"charge": "0", "starting_structures": "38, of which 9 gave electrons to the conduction band", "trapped_electrons": {"of_the_highest_filled_level": "Zn with 3 O has 12% (and gains 0.38 e), Zn with 3 O has 10% (and gains 0.25 e), In with 4 O has 10% (and gains 0.36 e)", "closest_of_those_metals": "Zn–In at 2.68 Å, against 3.00 in the perfect film"}, "film's_change": {"furthest_move": "O by 1.48 Å", "move_over_0.5_Å": "1 O", "bonds_broken": "1 Zn–O", "bonds_made": "2 Zn–O"}, "atoms_within_3.5_Å_xyz": "Zn -1.17 0.68 -0.97; Zn -0.69 -1.05 1.11; O 0.58 0.21 -1.78; In 0.70 1.11 1.87; Zn 0.35 -1.78 -1.43; Zn 2.03 0.89 -0.87; O -0.58 -2.68 0.06; O 1.70 2.37 0.36; O 0.44 -0.83 2.79; O -2.63 -0.62 -1.34; O -2.38 -0.61 1.95; O -1.10 2.57 -1.67; Zn -2.65 1.29 1.50; O 3.39 0.08 0.13; O -1.05 2.19 2.44; O 2.13 -2.47 -1.25", "trapped_electrons'_Kohn–Sham_level_eV": {"r²SCAN": 0.0, "HSE06": -0.46, "DD-PBE0": -1.1, "HISS": -0.8, "HSE06, relaxed": -0.57}, "formation_energy_eV": {"r²SCAN": 3.81, "HSE06": 3.55, "DD-PBE0": 3.59, "HISS": 3.98, "HSE06, relaxed": 3.54}}], "level_(+2/0)_from_the_conduction_edge_eV": {"r²SCAN": 0.97, "HSE06": 0.79, "DD-PBE0": 0.49, "HISS": 0.56, "HSE06, relaxed": 0.77}, "stable_charge_at_the_conduction_edge,_before_any_hop": {"r²SCAN": "+2", "HSE06": "+2", "DD-PBE0": "+2", "HISS": "+2", "HSE06, relaxed": "+2"}, "those_methods_agree_on_it": true, "levels_with_every_charge_at_the_chosen_site_eV": {"(+1/0)": {"r²SCAN": -0.31, "HSE06": -0.61, "DD-PBE0": -0.91, "HISS": -0.91, "HSE06, relaxed": -0.62}}, "repeats": [{"method": "Exact exchange with RPA correlation in our DFT code, on r²SCAN's orbitals, with a screening cutoff of 200 eV and at the same k-point and structures. The program warns of so coarse a mesh, but in one InGaZnO₄ cell a 2×2×2 one moved a level and two barriers by under 0.01 eV (about 1% of a barrier). The gap and the edge are G₀W₀'s, on r²SCAN, with a 2×2×2 mesh and a screening cutoff of 100 eV, and the images' correction is r²SCAN's.", "cell's_gap_eV": 2.26, "level_(+2/0)_from_the_conduction_edge_eV": 0.57}], "notes": ["At charge +1, in r²SCAN, the highest filled level lies over the conduction edge or within 0.6 eV of it, so in a larger cell the band may take its electrons.", "At charge 0, in r²SCAN, the highest filled level lies over the conduction edge or within 0.3 eV of it, so in a larger cell the band may take its electrons."], "note_on_the_runs": "A run of rough relaxations has up to four, with the time of all and the steps of the longest.", "run_times": ["rough r²SCAN relaxations of a search, in our DFT code, 38 runs (149 to 150 atoms): 62 to 824 s each on 4 vCPUs (AMD EPYC, Intel Xeon).", "relaxations with a learned potential, and not DFT (149 atoms): 6 s on one shared H100.", "r²SCAN relaxation and single point, in our DFT code, 5 runs (149 to 150 atoms): 155 to 416 s each on 8 vCPUs (AMD EPYC, Intel Xeon).", "single points in HSE06, DD-PBE0, HISS, with the search for lower states, in our DFT code (149 atoms): 575 s on 16 vCPUs (AMD EPYC).", "HSE06 relaxation and single point, in our DFT code, 3 runs (149 to 150 atoms): 22 to 25 s each on one H100.", "single points in HSE06, DD-PBE0, HISS, with the search for lower states, in our DFT code, 3 runs (149 to 150 atoms): 39 to 190 s each on one H100.", "HSE06 relaxation and single point, in our DFT code (149 atoms): 1,812 s on 16 vCPUs (AMD EPYC).", "the molecule O₂ in each method, in our DFT code (2 atoms): 44 s on one H200.", "r²SCAN force constants by finite differences, in our DFT code (150 atoms): 180 s on 8 vCPUs (Intel Xeon).", "single point with r²SCAN, then GW, in our DFT code (150 atoms): 36 s on one H100.", "single point with r²SCAN, then the RPA, in our DFT code, 2 runs (149 atoms): 65 to 72 s each on one H100.", "single points in r²SCAN, HSE06, DD-PBE0, HISS, with the search for lower states, in our DFT code (150 atoms): 101 s on one H100.", "single points in HSE06, with the search for lower states, in our DFT code (150 atoms): 36 s on one H100."]}